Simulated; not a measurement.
{"formula": "Ca4UN4", "space_group": "C2/m", "property": "band gap", "method": {"name": "HSE06, without phonons or spin–orbit coupling", "program": "dft", "known_error": "We have no test on such magnets, and in our tests on four magnetic dioxides of actinides HSE06 missed the measured gap by 0.3 eV on average."}, "notes": ["Whether the gap is direct is judged in the zone of the magnetic cell, which is 4 times as large as the crystal's primitive cell and folds its bands.", "Spin–orbit coupling, which is left out, splits a partly filled f shell, and may change this gap markedly.", "The remaining notes are on the crystal's structure and ground state.", "A partly filled 5f shell has several states in r²SCAN, and a calculation can end in one that is up to 0.1 eV per atom above the lowest, with another gap and another ranking of the magnetic orders. In our tests against measurement, r²SCAN bound U₂N₃ too strongly, by 0.12 to 0.15 eV per atom, though it had UN's formation energy right.", "The ground state's moments on uranium are the spins alone, without the orbital moments that spin–orbit coupling brings. The real moments on uranium, and their order, may be quite different, or they may vanish.", "r²SCAN puts the filled 5f levels of uranium too high and the empty ones too low, so the real gap may be much wider than r²SCAN's.", "r²SCAN can choose the wrong magnetic order, or give one to a crystal that really has none."], "caution": "The crystal's structure or ground state is in some doubt; see the notes after the results.", "structure": {"cell": {"a": 11.684, "b": 3.551, "c": 8.6, "beta": 120.56}, "sites": [["Ca", "4i", 0.2043, 0, 0.81], ["Ca", "4i", 0.3856, 0, 0.6093], ["U", "2a", 0, 0, 0], ["N", "4i", 0.1884, 0, 0.2761], ["N", "4i", 0.4169, 0, 0.0892]], "relaxed_in": "r²SCAN", "starting_structure": "a calculated one from the Alexandria database"}, "values": {"band_gap_eV": 1.18, "gap_type": "indirect", "least_direct_gap_eV": 1.28, "band_gap_with_spin_orbit_eV": null}, "ground_state": {"method": "r²SCAN", "program": "dft", "energy_above_hull_meV_per_atom": 26, "band_gap_eV": 0.39, "band_gap_with_spin_orbit_eV": 0.31, "magnetic_order": "antiferromagnetic"}, "notes_on_the_results": {"notes": ["HSE06 with spin–orbit coupling isn't set up here for magnets. The change that the coupling makes in r²SCAN would leave a gap of 1.10 eV, but what it does to this partly filled shell there needn't hold in HSE06.", "The remaining notes are on the crystal's structure and ground state.", "The ground state's band edges weren't searched for again with spin–orbit coupling, so its gap with that may be too wide."]}, "run_times": {"this_property": ["HSE06 single point with band energies, 2 runs (36 atoms, 16 k-points, bands at 5 k-points, spin-polarised): 23 to 30 min each on 32 vCPUs (Intel Xeon).", "PBEsol+U single point, 2 runs (36 atoms, 6 k-points, spin-polarised): 74 s to 3.2 min each on 4 vCPUs (Intel Xeon).", "PBEsol+U search for the lowest filling of the orbitals (36 atoms, 6 k-points, spin-polarised, light settings): 64 s on 4 vCPUs (Intel Xeon).", "PBEsol+U single point, with its SCF unconverged (36 atoms, 6 k-points, spin-polarised): 3.0 min on 4 vCPUs (Intel Xeon).", "Together these used 29 vCPU-hours."]}}